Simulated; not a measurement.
{"material": "MoSSe (Se–Mo–S from the bottom) on MoSSe (S–Mo–Se from the bottom), parallel", "series": ["MoSSe (Se–Mo–S from the bottom) on MoSSe (S–Mo–Se from the bottom), parallel: the biaxial strain changes", "MoSSe (Se–Mo–S from the bottom) on MoSSe (S–Mo–Se from the bottom), parallel: the vertical pressure changes", "One layer on MoSSe (S–Mo–Se from the bottom), parallel, on a common lattice: the upper layer changes", "MoSSe (Se–Mo–S from the bottom) on one layer, parallel, on a common lattice: the lower layer changes", "Bilayers of one compound, trigonal prismatic (H), in which one layer is the mirror image of the other: the compound changes"], "method": "Plane-wave PAW DFT in VASP, with static nuclei and a dipole correction, for a free-standing stack. It's relaxed in r²SCAN+rVV10 at 380 eV and 12×12 k-points, and again in each of rev-vdW-DF2, optB86b-vdW and LDA, on that method's own lattice. The lattice is the lone layer's. HSE06-D3(BJ) gives single points on the r²SCAN+rVV10 structures, at 350 eV and 9×9 k-points. Levels are generalised Kohn–Sham ones, on the mesh and the lines of symmetry, or for HSE06 on its mesh and at the main method's edges and valleys. Spin–orbit coupling is left out unless it's named, and starts with spin were tried in r²SCAN+rVV10. Each layer's type of structure is assumed, and it may never have been made in that form. The whole upper layer is shifted along the cell's long diagonal, and at each shift only its mean place in the plane is held. Each stacking keeps its symmetry, which in the hollows is threefold. Barriers and stresses are read from a Fourier series through those energies and slopes. Real bilayers switch by moving their walls, so the barrier gives no coercive field. The FFT grids are set by hand, so that compared runs share them, and VASP warns wherever one is under its accurate size.", "definitions": "In the eclipsed stacking the facing anions lie over each other, and the hollow ones are a third and two thirds of the cell's long diagonal from it. A stacking's letters are its planes' sites from the bottom, with capitals for the anions and a space between layers. Two layers are parallel if the sites run the same way from the first plane of each to its second. The binding energy is against the layers alone on the same lattice, per area of one interface, and a spacing is between the facing planes of atoms. The potential's step is the electrostatic potential in the vacuum above less that below, and so is positive where the dipole points up. An electron's vacuum level is that much higher below than above. The polarisation is the dipole per area, which is ε₀ times the step. The moved electrons are those that cross the middle of a gap as the layers are put together.", "known_errors": ["Against measurements, r²SCAN+rVV10's mean absolute error, as a share of their mean, is 16% for the steps of BN's and four dichalcogenides' parallel stacks of 2 to 6 layers (chiefly Wang et al., arXiv:2108.07659, and Cao et al., arXiv:2407.20303; 14 values, mostly too low; 18% in changes between like cases, with 13 of 16 the right way; mark met); 2.8% for a BN bilayer's steps up to 1.7 GPa (arXiv:2609.30491; 5 values, mostly too high; 13% in changes between like cases, with 10 of 10 the right way; mark met); 6% for the splittings at K between the layers of WSe₂ (2 values; 36% in changes between like cases, with 1 of 1 the right way; mark met); 7% for bilayers' shear modes (10 values, mostly too low; 29% in changes between like cases, with 4 of 4 the right way; mark met); 6% for their breathing modes (7 values, mostly too low; 48% in changes between like cases, with 5 of 5 the right way; mark met); 51% for a shear wall's width in WS₂ (Weston et al., arXiv:1911.12664, who don't define it; 1 value, too high; mark missed); 0.3% for hexagonal layers' lattice constants, against their bulk crystals' (11 values, mostly too high; 2.2% in changes between like cases, with 53 of 53 the right way; mark met); 1.6% for the distances between layers' middles, against their bulk crystals' (13 values, mostly too high; 3.4% in changes between like cases, with 67 of 67 the right way; mark met). The marks are our own, and were set beforehand.", "Barriers and binding energies weren't checked against measurements. In an early sample of these bilayers, the bridge's energy differs from the RPA's by 6% (40 cases, and 30% at worst) in r²SCAN+rVV10, and by 77% (40 cases, mostly above, and 124% at worst) in HSE06-D3(BJ). Neither the RPA nor HSE06-D3(BJ) has its own spacings, on which that energy depends steeply.", "The LDA has no long-range dispersion. Its binding energies in an early sample of bilayers differ from r²SCAN+rVV10's by 34% (144 cases, mostly below, and 50% at worst).", "In an early sample, Quantum ESPRESSO differs from VASP by 7% (47 cases, mostly below, and at worst −9.9 against +1.9 mV) in the step, and 11% (56 cases, mostly below, and 18% at worst) in the bridge's energy. Each such percentage is the sum of the differences' sizes over the sum of the values'. A later case can differ by more than the sample's worst.", "A Janus layer's own step differs between the codes through Quantum ESPRESSO's potentials, which were made for PBE. In one MoSSe layer its step is 11% under VASP's with PseudoDojo's and 5% over with SG15's, while harder potentials move VASP's by under 2%.", "Band edges and gaps weren't checked against measurements. These methods' gaps, HSE06's included, are usually under a free layer's quasiparticle gap."], "layers_from_the_bottom": [{"layer": "MoSSe (S–Mo–Se from the bottom)", "structure": "trigonal prismatic (H)", "r²SCAN+rVV10": {"own_lattice_constant_A": 3.236, "strain_percent": 0.0, "size_of_its_own_step_V": 0.741}}, {"layer": "MoSSe (Se–Mo–S from the bottom)", "structure": "trigonal prismatic (H)", "r²SCAN+rVV10": {"own_lattice_constant_A": 3.236, "strain_percent": 0.0, "size_of_its_own_step_V": 0.741}}], "symmetry": "The two hollow stackings are each other's mirror images, with the same energy and opposite dipoles. So only the first is listed, and the bridge and the eclipsed stacking have no vertical dipole.", "lattice_constant_A": {"r²SCAN+rVV10": 3.236, "rev-vdW-DF2": 3.228, "optB86b-vdW": 3.225, "LDA": 3.182}, "binding_energy_in_the_lower_hollow_meV_per_A2": {"r²SCAN+rVV10": 21.08, "LDA": 12.32}, "stackings": {"first hollow": {"sites": "AbA BcB", "spacing_A": {"r²SCAN+rVV10": 3.312, "rev-vdW-DF2": 3.212, "optB86b-vdW": 3.226, "LDA": 3.105}, "potential's_step_mV": {"r²SCAN+rVV10": -36.0, "rev-vdW-DF2": -40.1, "optB86b-vdW": -37.9, "LDA": -50.4, "HSE06-D3(BJ)": -34.7}, "upward_force_left_on_the_upper_layer_eV_per_A_per_cell": {"HSE06-D3(BJ)": -0.146}, "electrons_moved_up_1e12_per_cm2": {"r²SCAN+rVV10": [1.06]}, "rise_of_the_mean_potential_at_the_atoms_between_the_layers_mV": {"r²SCAN+rVV10": -34.0, "rev-vdW-DF2": -37.1, "rev-vdW-DF2 with spin–orbit coupling": -37.1, "optB86b-vdW": -35.1, "LDA": -46.4, "HSE06": -33.1}, "shear_mode_of_rigid_layers_per_cm": {"r²SCAN+rVV10": 17.2, "optB86b-vdW": 18.4, "LDA": 20.9}, "breathing_mode_of_rigid_layers_per_cm": {"r²SCAN+rVV10": 30.8, "rev-vdW-DF2": 31.9, "optB86b-vdW": 31.4, "LDA": 31.8}, "gap_eV": {"r²SCAN+rVV10": 1.452, "rev-vdW-DF2": 1.288, "rev-vdW-DF2 with spin–orbit coupling": 1.271, "optB86b-vdW": 1.308, "LDA": 1.276, "HSE06": 1.867}, "valence_and_conduction_edges_against_the_vacuum_above_eV": {"r²SCAN+rVV10": [-6.063, -4.611], "rev-vdW-DF2": [-6.094, -4.806], "rev-vdW-DF2 with spin–orbit coupling": [-6.084, -4.813], "optB86b-vdW": [-6.057, -4.749], "LDA": [-6.082, -4.806], "HSE06": [-6.311, -4.445]}, "their_places": {"r²SCAN+rVV10": ["Γ, with 45% and 55% on the layers from the bottom", "0.55 of the way from Γ to K, with 56% and 44% on the layers from the bottom"], "rev-vdW-DF2 with spin–orbit coupling": ["Γ, with 45% and 55% on the layers from the bottom", "0.55 of the way from Γ to K, with 57% and 43% on the layers from the bottom"], "HSE06": ["Γ, with 46% and 54% on the layers from the bottom", "K, with 100% and 0% on the layers from the bottom"]}, "splitting_of_the_top_two_filled_levels_at_K_meV": {"r²SCAN+rVV10": 41.0, "rev-vdW-DF2": 47.0, "rev-vdW-DF2 with spin–orbit coupling": 48.0, "optB86b-vdW": 45.0, "LDA": 62.0, "HSE06": 41.0}}, "bridge": {"sites": "midway between the hollows", "energy_over_the_first_hollow_meV_per_cell": {"r²SCAN+rVV10": 13.22, "LDA": 17.49, "HSE06-D3(BJ)": 26.05}, "spacing_A": {"r²SCAN+rVV10": 3.414, "LDA": 3.251}, "upward_force_left_on_the_upper_layer_eV_per_A_per_cell": {"HSE06-D3(BJ)": -0.136}}, "eclipsed": {"sites": "AbA AbA", "energy_over_the_first_hollow_meV_per_cell": {"r²SCAN+rVV10": 64.33, "LDA": 64.85, "HSE06-D3(BJ)": 122.2}, "spacing_A": {"r²SCAN+rVV10": 3.877, "rev-vdW-DF2": 3.798, "optB86b-vdW": 3.804, "LDA": 3.819}, "upward_force_left_on_the_upper_layer_eV_per_A_per_cell": {"HSE06-D3(BJ)": -0.108}}}, "sliding_between_the_hollows": {"change_in_the_step_from_the_first_to_the_second_mV": {"r²SCAN+rVV10": 72.1, "rev-vdW-DF2": 80.1, "optB86b-vdW": 75.8, "LDA": 100.9, "HSE06-D3(BJ)": 69.5}, "half_the_change_in_polarisation_pC_per_m": {"r²SCAN+rVV10": 0.319, "rev-vdW-DF2": 0.355, "optB86b-vdW": 0.336, "LDA": 0.447, "HSE06-D3(BJ)": 0.308}, "methods_agree_on_that_change's_sign": "yes", "barrier_from_the_lower_hollow_meV_per_cell": {"r²SCAN+rVV10": 13.22, "LDA": 17.49}, "barrier_from_the_lower_hollow_meV_per_A2": {"r²SCAN+rVV10": 1.458, "LDA": 1.996}, "largest_shear_stress_out_of_the_lower_hollow_MPa": {"r²SCAN+rVV10": 393.0, "LDA": 555.0}}, "lone_wall_between_opposite_domains": {"model": "These are worked out from each method's sliding curve and the layer's stiffness, by the continuum Frenkel–Kontorova model of two flat sheets that share the strain, and not from a cell with a wall in it. A shear wall runs along the slip, and a tensile one across it. The width is the slip over its steepest gradient.", "layer's_C11_and_C12_N_per_m": {"r²SCAN+rVV10": [132.2, 31.5], "rev-vdW-DF2": [126.2, 28.2], "optB86b-vdW": [127.1, 28.4], "LDA": [135.2, 29.4]}, "shear_wall's_energy_eV_per_nm": {"r²SCAN+rVV10": 0.842, "optB86b-vdW": 0.881, "LDA": 1.005}, "shear_wall's_width_nm": {"r²SCAN+rVV10": 4.34, "optB86b-vdW": 4.05, "LDA": 3.74}, "tensile_wall's_energy_eV_per_nm": {"r²SCAN+rVV10": 1.365, "optB86b-vdW": 1.415, "LDA": 1.607}, "tensile_wall's_width_nm": {"r²SCAN+rVV10": 7.03, "optB86b-vdW": 6.5, "LDA": 5.97}}, "r²SCAN+rVV10_along_the_long_diagonal": {"shift_from_the_eclipsed_stacking_A": [0.0, 0.934, 1.868, 2.335, 2.802], "energy_meV_per_cell": [64.33, 39.87, 0.0, 7.47, 13.22], "spacing_A": [3.877, 3.635, 3.312, 3.367, 3.414], "potential's_step_mV": [0.0, -6.0, -36.0, -23.1, 0.0]}, "r²SCAN+rVV10_structure_in_the_first_hollow": {"cell_A": [[2.802, -1.6178, 0.0], [2.802, 1.6178, 0.0], [0.0, 0.0, 24.0]], "fractional_positions": {"S": "0.0000 0.0000 0.2968; 0.3333 0.3333 0.7032", "Mo": "0.3333 0.3333 0.3604; 0.6667 0.6667 0.6396", "Se": "0.0000 0.0000 0.4310; 0.3333 0.3333 0.5690"}}, "run_times": ["r²SCAN+rVV10 relaxation in VASP, 7 runs (3 to 6 atoms): 49 to 373 s each on 8 vCPUs (AMD EPYC, Intel Xeon).", "r²SCAN+rVV10 relaxation in VASP, 4 runs (6 atoms): 178 to 478 s each on 16 vCPUs (AMD EPYC).", "r²SCAN+rVV10 single point and bands in VASP (6 atoms): 114 s on 16 vCPUs (Intel Xeon).", "r²SCAN+rVV10 single points in VASP (6 atoms): 654 s on 8 vCPUs (AMD EPYC).", "rev-vdW-DF2 relaxation in VASP, 9 runs (3 to 6 atoms): 29 to 291 s each on 8 vCPUs (AMD EPYC, Intel Xeon).", "rev-vdW-DF2 single point and bands in VASP (6 atoms): 126 s on 8 vCPUs (AMD EPYC).", "rev-vdW-DF2 single point and bands with spin–orbit coupling in VASP (6 atoms): 228 s on 16 vCPUs (Intel Xeon).", "rev-vdW-DF2 single points in VASP (6 atoms): 355 s on 8 vCPUs (AMD EPYC).", "optB86b-vdW relaxation in VASP, 9 runs (3 to 6 atoms): 31 to 280 s each on 8 vCPUs (AMD EPYC, Intel Xeon).", "optB86b-vdW single point and bands in VASP (6 atoms): 149 s on 8 vCPUs (AMD EPYC).", "optB86b-vdW single points in VASP (6 atoms): 324 s on 8 vCPUs (AMD EPYC).", "LDA relaxation in VASP, 9 runs (3 to 6 atoms): 12 to 267 s each on 8 vCPUs (AMD EPYC, Intel Xeon).", "LDA single point and bands in VASP (6 atoms): 130 s on 8 vCPUs (AMD EPYC).", "LDA single points in VASP (6 atoms): 175 s on 8 vCPUs (AMD EPYC).", "HSE06-D3(BJ) single point in VASP, 3 runs (6 atoms): 532 to 1,244 s each on 32 vCPUs (AMD EPYC, Intel Xeon).", "r²SCAN+rVV10 single points with spin in VASP (6 atoms): 620 s on 8 vCPUs (AMD EPYC).", "r²SCAN+rVV10 single points of the layers, together and alone, in VASP (6 atoms): 317 s on 8 vCPUs (AMD EPYC)."]}